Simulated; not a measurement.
{"formula": "C17H11Cl2CuHgN5", "space_group": "P-1", "property": "magnetic ground state among collinear orders", "method": {"name": "r²SCAN+rVV10", "program": "dft", "known_error": "On insulators without a U in our tests, it told rightly whether a magnet has a net moment or is an antiferromagnet in 124 of 135, missed measured ordered moments by 0.4 μB on average, and gave an order to 9 of 22 that really have none. Its competing phases and elements may have used any of our builds. Put on one zero, their energies agreed within 0.13 meV per atom in nine of ten, but about one magnetic run in fifty ended in another state."}, "notes": ["The moments are spins alone, and a site's is that within a sphere whose radius is about 0.4 of its atom's shortest bond.", "A label such as N1 counts that element's sites, in the structure's order.", "The values with spin–orbit coupling rest on a further run, with no atom moved and the spins started along c. All the others leave it out.", "r²SCAN binds monovalent Cu in halides too weakly against divalent Cu and the metal, by 0.3 to 0.5 eV for each Cu atom in our tests against measurement. So it makes the real CuCl, CuBr and CuI unstable, and halides with less Cu too stable.", "Without a U, the gap in r²SCAN+rVV10 of a compound with moments on an open d shell can be several times too narrow."], "caution": "Some of these results are doubtful; see the notes after them.", "structure": {"cell": {"a": 7.082, "b": 9.593, "c": 13.019, "alpha": 85.71, "beta": 84.24, "gamma": 86.25}, "sites": [["Cu", "2i", 0.0856, 0.2256, 0.2034], ["Hg", "2i", 0.4531, 0.8804, 0.6653], ["C", "2i", 0.0142, 0.4984, 0.7397], ["C", "2i", 0.0223, 0.3528, 0.75], ["C", "2i", 0.0583, 0.7121, 0.1584], ["C", "2i", 0.068, 0.8147, 0.5736], ["C", "2i", 0.0793, 0.5871, 0.648], ["C", "2i", 0.1485, 0.6328, 0.0806], ["C", "2i", 0.1525, 0.4876, 0.0963], ["C", "2i", 0.1699, 0.7732, 0.4833], ["C", "2i", 0.1836, 0.5383, 0.5604], ["C", "2i", 0.2305, 0.6333, 0.4773], ["C", "2i", 0.2445, 0.3853, 0.026], ["C", "2i", 0.3001, 0.1474, 0.0043], ["C", "2i", 0.3411, 0.4196, 0.9302], ["C", "2i", 0.3691, 0.0754, 0.6073], ["C", "2i", 0.3969, 0.1741, 0.9076], ["C", "2i", 0.4191, 0.3119, 0.8706], ["C", "2i", 0.4671, 0.326, 0.3091], ["N", "2i", 0.0257, 0.7245, 0.6543], ["N", "2i", 0.0683, 0.4276, 0.1833], ["N", "2i", 0.2279, 0.2501, 0.0625], ["N", "2i", 0.3223, 0.1846, 0.571], ["N", "2i", 0.4287, 0.4437, 0.2904], ["H", "2i", 0.0183, 0.9226, 0.5838], ["H", "2i", 0.0521, 0.8254, 0.1483], ["H", "2i", 0.0903, 0.2917, 0.6885], ["H", "2i", 0.2013, 0.8497, 0.4194], ["H", "2i", 0.2119, 0.6839, 0.0094], ["H", "2i", 0.2283, 0.4282, 0.5574], ["H", "2i", 0.3127, 0.5973, 0.4086], ["H", "2i", 0.2785, 0.0416, 0.0367], ["H", "2i", 0.3533, 0.5281, 0.9018], ["H", "2i", 0.4525, 0.0874, 0.8628], ["H", "2i", 0.4942, 0.3375, 0.7957], ["Cl", "2i", 0.2091, 0.8581, 0.8528], ["Cl", "2i", 0.2265, 0.0141, 0.2514]], "relaxed_in": "r²SCAN+rVV10", "starting_structure": "a measured one from the Crystallography Open Database"}, "values": {"magnetic_order": "antiferromagnetic", "kind_of_order_is_decided_in_this_method": false, "net_moment_μB_per_formula_unit": 0.0, "site_moments_μB": {"Cu": [0.64, -0.64], "N1": [0.06, -0.06], "N2": [0.07, -0.07], "N3": [0.06, -0.06], "Cl2": [0.05, -0.05]}, "with_spin_orbit": {"sizes_of_spin_moments_μB": {"Cu": 0.63}}, "without_it_on_the_same_k_points": {"sizes_of_spin_moments_μB": {"Cu": 0.64}}, "list_of_orders": [{"order": "spins opposed in all of the Cu–Cu pairs at 7.08 Å, none at 7.32 Å and all at 8.58 Å", "energy_meV_per_magnetic_atom": -0.3}, {"order": "the ground state's order (spins opposed in none of the Cu–Cu pairs at 7.08 Å, all at 7.32 Å and all at 8.58 Å)", "energy_meV_per_magnetic_atom": -0.2}, {"order": "spins opposed in all of the Cu–Cu pairs at 7.08 Å, half at 7.32 Å and all at 8.58 Å", "energy_meV_per_magnetic_atom": -0.2}, {"order": "spins opposed in none of the Cu–Cu pairs at 7.08 Å, half at 7.32 Å and all at 8.58 Å", "energy_meV_per_magnetic_atom": -0.2}, {"order": "parallel spins", "energy_meV_per_magnetic_atom": 0}]}, "ground_state": {"method": "r²SCAN+rVV10", "program": "dft", "energy_above_hull_meV_per_atom": 278}, "notes_on_the_results": {"notes": ["By their coarse meshes of k-points, the list's energies can be several meV off.", "The magnetic order is undecided, since the lowest states are too close to rank with confidence. One of them has a net moment of 1.0 μB per formula unit, and the values are for another. Spins are parallel out to 7.08 Å, and opposed in all of the Cu–Cu pairs at 7.32 Å and in all at 8.58 Å. The spins form alternating (001) layers, 5.3 to 7.7 Å apart. With its spins parallel, the net moment is 1.00 μB per formula unit, which counts the spin outside the spheres too. The spins lie 7.1 Å or more apart and hardly couple, so they would be paramagnetic at all but the lowest temperatures.", "This is the lowest state found from 17 collinear starts. The list's distances and energies, per Cu, are from rougher runs with fewer k-points, on the structure relaxed from parallel spins. With the full k-points, and relaxed only where that promised a gain, this state lies 0.2 meV per Cu below parallel spins. Relaxing this order promised next to no gain, so its structure is the one to which the parallel start relaxed. The gap depends on the order: in r²SCAN+rVV10 and on the same k-points, another state, with a net moment of 1.0 μB per formula unit, has a gap that is 0.06 eV narrower. The list leaves out further states, from −0.2 up."]}}